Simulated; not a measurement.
{"formula": "Li3CeY2S6", "space_group": "C2/m", "property": "relaxed structure and formation energy", "method": {"name": "r²SCAN", "program": "dft", "known_error": "On compounds other than oxides and halides in our tests, it missed measured formation enthalpies by 0.06 eV per atom and volumes by 1.6% on average. Its competing phases and elements may have used any of our builds. Put on one zero, their energies agreed within 0.13 meV per atom in nine of ten, but about one magnetic run in fifty ended in another state."}, "notes": ["A learned potential took the relaxation's first steps, and DFT finished it. No distortion of lower symmetry was looked for, except any that an order of spins or orbitals brings, so the crystal may be unstable against one.", "The hull is built from a list of measured and predicted phases of these elements, in the same method. Most of those were relaxed by a learned potential and then loosely by DFT, which in a few left the potential's cell as it was.", "In our tests the cohesive energies of 22 transition metals missed by 0.4 eV per atom on average, and a compound carries its elements' errors in proportion.", "A label such as Li1 counts that element's sites, in the structure's order.", "The formation energy is relative to bcc Li, fcc Ce, hcp Y (ferromagnetic in r²SCAN, unlike the real metal; the moments lower that metal by about 40 meV per Y atom) and orthorhombic S₈.", "Our list of phases has no other structure of this formula, so none was compared.", "r²SCAN leaves the 4f electron of trivalent Ce at the Fermi level, which can make an insulator a metal. A partly filled 4f shell has several states in r²SCAN, and a calculation can end in one that is up to 0.1 eV per atom above the lowest.", "Beside the open 4f shell of trivalent Ce, Eu or Yb, the gap in r²SCAN usually opens at the 4f levels, and was 4 to 8 times too narrow in our tests on five oxides.", "r²SCAN can choose the wrong magnetic order, or give one to a crystal that really has none.", "The moment on Ce is the spin alone, without the orbital moment, which opposes the spin and is usually larger."], "caution": "Some of these results are doubtful; see the notes after them.", "structure": {"cell": {"a": 6.883, "b": 11.937, "c": 6.59, "beta": 110.19}, "sites": [["Li", "2a", 0, 0, 0], ["Li", "4g", 0, 0.3266, 0], ["Ce", "2d", 0, 0.5, 0.5], ["Y", "4h", 0, 0.1662, 0.5], ["S", "4i", 0.2397, 0, 0.7524], ["S", "8j", 0.2455, 0.1718, 0.2492]], "relaxed_in": "r²SCAN", "before_relaxation": {"source": "a calculated one from the Alexandria database", "space_group": "C2/m", "cell": {"a": 6.864, "b": 11.897, "c": 6.588, "beta": 110.23}, "sites": [["Li", "2a", 0, 0, 0], ["Li", "4g", 0, 0.3291, 0], ["Ce", "2d", 0, 0.5, 0.5], ["Y", "4h", 0, 0.1663, 0.5], ["S", "4i", 0.2437, 0, 0.7536], ["S", "8j", 0.246, 0.1703, 0.2475]]}}, "values": {"formation_energy_eV_per_atom": -2.095, "energy_above_hull_meV_per_atom": 17, "cohesive_energy_eV_per_atom": 4.98, "band_gap_eV": 0.61, "gap_is_direct": true, "least_direct_gap_eV": 0.61, "density_g_per_cm3": 3.47, "volume_Å3_per_atom": 21.17, "magnetic_order": "ferromagnetic", "kind_of_order_is_decided_in_this_method": false, "net_moment_μB_per_formula_unit": 1.0, "dimensions_of_bonding": 3, "is_polar": false, "nearest_neighbours_Å": {"Li–S": 2.66, "Y–S": 2.74, "Ce–S": 2.83}, "neighbours": {"Li1": "6 S (2 at 2.69 and 4 at 2.80 Å) [LiS₆ octahedron, angles 86 to 94°]", "Li2": "6 S (2 at 2.66, 2 at 2.78 and 2 at 2.85 Å) [LiS₆ octahedron, angles 86 to 93°]", "Ce": "6 S at 2.83 Å [CeS₆ octahedron]", "Y": "6 S (4 at 2.74 and 2 at 2.75 Å) [YS₆ octahedron]", "S1": "3 Li (1 at 2.69 and 2 at 2.85 Å), 2 Y at 2.74 Å and 1 Ce at 2.83 Å", "S2": "3 Li (1 at 2.66, 1 at 2.78 and 1 at 2.80 Å), 2 Y at 2.74 and 2.75 Å and 1 Ce at 2.83 Å"}, "shortest_distances_of_other_pairs_Å": {"Li–Y": 3.81, "Li–Ce": 3.86, "Li–Li": 3.9, "Y–Y": 3.97, "Ce–Y": 3.97}, "lowest_mixture_of_other_formulas": [{"formula": "LiYS2", "space_group": "R-3m", "share_of_atoms": 0.667, "formation_energy_eV_per_atom": -2.123, "structure_is_from": "the Materials Project"}, {"formula": "LiCeS2", "space_group": "Pnma", "share_of_atoms": 0.333, "formation_energy_eV_per_atom": -2.09, "structure_is_by_analogy": true}], "energy_above_that_mixture_meV_per_atom": 17}, "notes_on_the_results": {"notes": ["The lowest orders that were compared lie within 1 meV per magnetic atom of each other, so in this method the crystal would order only below about 10 K, if at all, unless other pairs of spins couple more strongly.", "Through its 6 S, each Li shares edges with 6 Li, 2 Ce and 4 Y, and corners with 2 Ce and 4 Y. Through its 6 S, Ce shares edges with 6 Li and 6 Y, and corners with 6 Li. Through its 6 S, Y shares edges with 6 Li, 3 Ce and 3 Y, and corners with 6 Li.", "The magnetic order is undecided, since the lowest states are too close to rank with confidence.", "The band gap is direct, at the zone-boundary point k = (0, 1, 0). Both edges of the gap belong to the majority spin. The valence bands are as high at Γ, to within 0.01 eV. Here k is in the reciprocal axes of the conventional cell."]}, "run_times": {"relaxation_and_ground_state": ["The learned potential PET-MAD, first guess at the structure, which DFT may not use (12 atoms): 12 s on 4 vCPUs (AMD EPYC).", "r²SCAN single point, 3 runs (12 atoms, spin-polarised): from 43 s (80 k-points, light settings) to 55 s (36 k-points) on 4 vCPUs (Intel Xeon), summing to 2.5 min.", "r²SCAN single point, 8 runs (spin-polarised): from 10 s (24 atoms, 40 k-points, light settings) to 47 s (12 atoms, 192 k-points) on 16 vCPUs, summing to 3.6 min.", "r²SCAN relaxation (12 atoms, 80 k-points, spin-polarised, 7 steps): 73 s on 16 vCPUs (Intel Xeon).", "r²SCAN single point (12 atoms, 80 k-points, light settings): 14 s on 4 vCPUs (Intel Xeon).", "r²SCAN single point, 2 runs (24 atoms, spin-polarised, light settings): 24 s (48 k-points) and 27 s (40 k-points) on 16 vCPUs (Intel Xeon).", "r²SCAN single point with band energies, 2 runs (12 atoms, 192 k-points, spin-polarised): 44 s (bands at 26 k-points) and 77 s (bands at 150 k-points) on 16 vCPUs (Intel Xeon).", "Together these used 2.2 vCPU-hours."]}}